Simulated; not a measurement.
{"film": "amorphous InGaZnO₄ (cooled at 270 K/ps)", "defect": "one added H", "series": "Added H atoms in amorphous InGaZnO₄ (cooled at 270 K/ps), from site to site", "method": "Plane-wave PAW DFT in our DFT code, at the one k-point (¼, ¼, ¼) and at the film's own fixed lattice. r²SCAN found the structures, with the middle of a smooth cutoff at 330 eV in the searches and then at 540 eV. HSE06, DD-PBE0 and HISS are single points at those structures, at 510 eV. DD-PBE0 has 1/ε∞ = 0.279 of exact exchange, by the film's calculated ε∞, and HISS is a double range-separated hybrid. An even number of electrons was relaxed without spin, and then tested for a lower magnetic state in r²SCAN, but in the hybrids only at saddles with a narrow gap. \"HSE06, relaxed\" is no single point, but has each structure converged again in HSE06. At each charge DFT relaxed starting structures about the site, and for a full shell that stayed there a learned potential proposed more. The lowest form at the site was taken, which needn't be the lowest in the cell. Where hops were searched, it then settled, step by step, into any lower minimum that it reaches with its electrons kept, either over less than 0.2 eV or, if that minimum is no hop away, by a way no higher than its lowest hop. Values are for the settled form unless they say otherwise. H was searched throughout one sphere, of radius 3.5 Å about an O, so its forms lie at different places. At +1 it's a hydroxyl. At −1 it was searched as H⁻ on metal, and separately as a hydroxyl beside two electrons that metals trap within 4.2 Å of the H, and a level takes the lower of those in each method unless it says otherwise. That second search mostly began by drawing two metals together as the O between them made way. It had no learned potential, hops or settling, so how fast its form arises is unknown, and charge 0 wasn't started from it. A hop moves an O or H by over 1.5 Å to another site, or changes what an H is bonded to. It keeps any trapped electrons at every minimum and saddle on its way, and in r²SCAN has a barrier back of at least 0.15 eV. Its barrier is r²SCAN's highest saddle over the start, with no zero-point energy or correction for images. Where it has several, those within 0.1 eV of that one were tested too, and some lower ones, as where its prefactor is large. Its rate adds the waiting time over any of them that lengthens the wait by a quarter or more in some method. An untested one may still be the slowest. A rate is along that one way, and counts no time in any minimum but the start. A hop's end may fall further. A single hop may be undone, so these aren't the activation energies of diffusion. Climbing-image nudged elastic bands (NEBs) ran towards the likeliest neighbouring minima. A saddle was sought at each hump, and any that converged was relaxed down both sides, until saddles, or NEBs with no hump, joined the two ends, or a few rounds had run. The lowest hops found are given, with each sort of end in turn. Rates are from harmonic transition-state theory with quantum modes and no thermal expansion, times Skodje and Truhlar's tunnelling factor for a parabolic barrier. A prefactor is one saddle's rate divided by exp(−barrier/kT), so it includes the zero-point energy, which the barrier leaves out. Every method's rate has r²SCAN's prefactor, in which any other mode within 15 cm⁻¹ of zero counts as 15. The modes are the whole cell's, at the lower cutoff. Structures and charges are r²SCAN's. In, Ga and Zn count as bonded to O within 2.65, 2.35 and 2.5 Å, and to H within 2.45, 2.2 and 2.25. A bond to O is broken or made if it passes that by 0.15 Å on both sides. Coordinates are in Å from the O, the vacant site, the H or the middle of two H.", "film's_making": "The film is modelled by 8 cubic, periodic and stoichiometric cells of 168 atoms, with no surface and no hydrogen of their own. A learned potential cooled each from a melt, at 270 K/ps from 1,900 to 700 K, at no pressure. r²SCAN relaxed the cells to zero pressure, though a cube keeps a shear stress of about 1 GPa, and aged them: it put a vacancy (neutral, and +2) or a proton at each O, or a hydride beside each metal atom, relaxed, undid that and relaxed again, and kept any form that was over 0.04 eV lower with no O–O or metal–metal bond. A wider search can still find lower ones. A sputtered or ALD film isn't made so, and its structure may differ.", "known_errors": "At 34 sites r²SCAN's search was repeated with twice the effort and another seed. Of their 50 lowest barriers, 37 stayed within 0.05 eV. The rest moved by a median of 24%, and three several-fold, mostly as the defect began in another form. At the full cutoff and with opposite finite differences, 12 hops' r²SCAN prefactors moved by 0.08 of a decade (root mean square; 20%), but the harmonic approximation itself wasn't tested. Converged again in cells eight times as large, in r²SCAN at the lower cutoff, 61 barriers moved by 0.10 eV (root mean square; 12% of their mean), and most where the defect rearranges the film widely. Nine more had saddles whose filled level lay over r²SCAN's conduction edge or within 0.3 eV of it, and at least four of those ionised. Even with their electrons kept at the defect, the nine fell by 25% on average (17% in HSE06 at those structures), and two by over 75%. At the same structures, 31 r²SCAN barriers differed in VASP by 0.05 eV (root mean square; 6%). Against the RPA at the same structures, 36 barriers of defects with H were on average 12% lower in r²SCAN, and 7 to 8% in HSE06 and DD-PBE0, while HISS's scattered by 12%. For 24 of bare vacancies, the root mean square difference was 5% in HSE06 and DD-PBE0, 10% in r²SCAN and 14% in HISS. ", "lab_check": "We found no measurement of single hops in a film, or of H⁻'s, so only H⁺'s long-range diffusion was tested. For H⁺ in crystalline In₂O₃, HSE06's diffusivity at 450 °C was 6 times the measured one, within our bar of 30 times, but its activation energy was 44% (0.21 eV) too high, which misses our bar of 25%. In amorphous InGaZnO₄, HSE06's diffusivity (a geometric mean of eight cells) was off from four measured ones by a factor of 12 (from the logarithms' root mean square), within the bar of 30, being about 12 times too low at 100 °C and 19 times too high at 400. Its activation energy was 54% (0.44 eV) over the slope through those four, which misses the bar of 25%, and the other methods' were 46 to 68% over. The search was widened after the first comparison, in which HSE06 had a factor of 14 and 61%. The four are from one study, by way of a later paper's figure, of films rich in H whose ratio we took to be 1:1:1, and don't lie on one line: deuterium's slope up to 200 °C is 0.89 eV, and H's from 300 °C is 1.29. In crystalline ZnO, where we set no bar as measured slopes disagree, HSE06's diffusivity at 300 °C was about 85 times two measured ones, which traps may lower. Models of films' anneals and transistors' drift that were built on like calculations have missed their tests against measurements.", "cell": {"atoms": "In24 Ga24 Zn24 O96", "side_Å": 12.91, "film's_density_g/cm³": 5.75}, "site": "cell 5, site 114, an O that was chosen at random, apart from its cell's others, but its defect then led to a lower form of the cell, in which it needn't be a typical one", "charges": [{"charge": "+1", "start": {"hydrogen_is": "a hydroxyl", "hydrogen": [{"nearest_O_Å": 1.002, "next_O_Å": 1.67, "between_those_O_Å": 2.67, "nearest_O's_metals": "Ga at 1.89 Å (5 O), In at 2.27 Å (6 O), Ga at 2.31 Å (5 O)", "Bader_charge_e": 0.63}]}, "search": "34 relaxations at neighbouring places, 70 NEBs and 89 saddles", "hops": [{"hop": "the proton moves to another O", "saddles_on_the_way": 3, "at_the_highest": "H turns on its O", "H_moves_Å": [2.42], "film's_change": {"furthest_move": "O by 1.40 Å", "move_over_0.5_Å": "3 O and 1 Ga", "bonds_broken": "1 Ga–O and 2 Zn–O", "bonds_made": "1 In–O, 1 Ga–O and 1 Zn–O"}, "saddle": {"its_unstable_mode_moves_most": "H", "hydrogen": [{"nearest_O_Å": 0.969, "next_O_Å": 2.38, "between_those_O_Å": 2.92, "nearest_O's_metals": "Ga at 2.01 Å (5 O), In at 2.26 Å (6 O), In at 2.49 Å (6 O)", "Bader_charge_e": 0.59}], "atoms_within_3.5_Å_of_the_moving_H_xyz": "H 0.00 0.00 0.00; O 0.88 -0.26 -0.32; Ga 0.32 -1.37 -1.89; O -0.85 2.01 -0.95; In 2.07 0.96 1.16; O 0.26 1.74 2.17; O -1.22 -2.23 -1.24; O 0.33 0.36 -2.85; O -2.89 0.06 0.33; Ga -2.52 1.71 -0.28; O 2.59 -1.10 1.73; O -0.21 -2.80 1.81; O 1.39 -2.84 -1.12; Ga -1.15 1.49 -2.79; In 2.95 -1.64 -0.22; In -0.05 3.34 0.66; Zn -2.99 -1.29 -1.12; Zn -0.28 -3.47 0.01", "imaginary_wavenumber_cm⁻¹": 441}, "end": {"hydrogen_is": "a hydroxyl", "hydrogen": [{"nearest_O_Å": 0.975, "next_O_Å": 2.29, "between_those_O_Å": 3.2, "nearest_O's_metals": "Ga at 2.02 Å (5 O), In at 2.28 Å (6 O), In at 2.41 Å (6 O)", "Bader_charge_e": 0.59}]}, "end_over_the_start_eV": {"r²SCAN": 0.21, "HSE06": 0.25, "DD-PBE0": 0.26, "HISS": 0.32, "HSE06, relaxed": 0.25}, "barrier_eV": {"r²SCAN": 0.37, "HSE06": 0.39, "DD-PBE0": 0.39, "HISS": 0.41, "HSE06, relaxed": 0.39}, "barrier's_range_across_methods": {"eV": 0.04, "percent_of_their_mean": 10}, "zero-point_change_eV": -0.02, "rates": {"100 °C": {"prefactor_THz": 4.9, "log10_of_the_rate_per_second": {"r²SCAN": 7.7, "HSE06": 7.5, "DD-PBE0": 7.4, "HISS": 7.2, "HSE06, relaxed": 7.4}, "range_in_decades": 0.5, "H's_rate_over_D's": 1.3}, "250 °C": {"prefactor_THz": 4.7, "log10_of_the_rate_per_second": {"r²SCAN": 9.1, "HSE06": 8.9, "DD-PBE0": 8.9, "HISS": 8.8, "HSE06, relaxed": 8.9}, "range_in_decades": 0.4, "H's_rate_over_D's": 1.3}, "400 °C": {"prefactor_THz": 4.9, "log10_of_the_rate_per_second": {"r²SCAN": 9.9, "HSE06": 9.8, "DD-PBE0": 9.7, "HISS": 9.6, "HSE06, relaxed": 9.8}, "range_in_decades": 0.3, "H's_rate_over_D's": 1.3}}}, {"hop": "the proton moves to another O", "saddles_on_the_way": 3, "H_moves_Å": [1.68], "film's_change": {"furthest_move": "Zn by 1.08 Å", "move_over_0.5_Å": "2 Zn, 3 O and 1 In", "bonds_broken": "1 In–O and 3 Zn–O", "bonds_made": "1 In–O, 1 Ga–O and 1 Zn–O"}, "saddle": {"its_unstable_mode_moves_most": "H", "hydrogen": [{"nearest_O_Å": 1.14, "next_O_Å": 1.33, "between_those_O_Å": 2.43, "nearest_O's_metals": "Ga at 1.83 Å (4 O), Zn at 2.05 Å (5 O), In at 2.31 Å (6 O)", "Bader_charge_e": 0.63}], "atoms_within_3.5_Å_of_the_moving_H_xyz": "H 0.00 0.00 0.00; O 0.03 -1.07 -0.40; O 0.38 1.14 0.57; In 0.86 -0.01 2.21; Zn 1.01 -0.61 -2.14; O -2.15 1.20 -0.32; Zn 0.32 2.07 -1.39; O 1.94 0.99 -1.57; O -0.57 0.65 -2.57; Ga -1.08 -2.45 -0.81; In -1.17 2.35 1.32; O 2.74 -0.64 0.96; In 1.68 -2.46 0.44; O 0.67 -2.05 2.17; Ga -2.31 0.93 -2.22; O -0.85 0.91 3.12; Zn 3.26 0.81 -0.22", "imaginary_wavenumber_cm⁻¹": 594}, "end": {"hydrogen_is": "a hydroxyl", "hydrogen": [{"nearest_O_Å": 0.988, "next_O_Å": 1.82, "between_those_O_Å": 2.73, "nearest_O's_metals": "In at 2.11 Å (5 O), In at 2.17 Å (6 O), Zn at 2.45 Å (4 O)", "Bader_charge_e": 0.61}]}, "end_over_the_start_eV": {"r²SCAN": 0.47, "HSE06": 0.46, "DD-PBE0": 0.46, "HISS": 0.45, "HSE06, relaxed": 0.46}, "barrier_eV": {"r²SCAN": 0.74, "HSE06": 0.74, "DD-PBE0": 0.74, "HISS": 0.74, "HSE06, relaxed": 0.74}, "barrier's_range_across_methods": {"eV": 0.01, "percent_of_their_mean": 1}, "zero-point_change_eV": -0.06, "rates": {"100 °C": {"prefactor_THz": 11.0, "log10_of_the_rate_per_second": {"r²SCAN": 3.0, "HSE06": 3.0, "DD-PBE0": 3.0, "HISS": 3.1, "HSE06, relaxed": 3.1}, "range_in_decades": 0.1, "H's_rate_over_D's": 3.1}, "250 °C": {"prefactor_THz": 4.7, "log10_of_the_rate_per_second": {"r²SCAN": 5.5, "HSE06": 5.5, "DD-PBE0": 5.6, "HISS": 5.6, "HSE06, relaxed": 5.6}, "range_in_decades": 0.1, "H's_rate_over_D's": 2.2}, "400 °C": {"prefactor_THz": 3.1, "log10_of_the_rate_per_second": {"r²SCAN": 6.9, "HSE06": 6.9, "DD-PBE0": 7.0, "HISS": 7.0, "HSE06, relaxed": 7.0}, "range_in_decades": 0.1, "H's_rate_over_D's": 1.9}}}, {"hop": "the proton moves to another O", "saddles_on_the_way": 2, "H_moves_Å": [3.42], "film's_change": {"furthest_move": "O by 0.44 Å", "bonds_made": "1 Ga–O"}, "saddle": {"its_unstable_mode_moves_most": "H", "hydrogen": [{"nearest_O_Å": 1.205, "next_O_Å": 1.24, "between_those_O_Å": 2.37, "nearest_O's_metals": "Zn at 1.99 Å (4 O), In at 2.13 Å (6 O), In at 2.14 Å (5 O)", "Bader_charge_e": 0.6}], "atoms_within_3.5_Å_of_the_moving_H_xyz": "H 0.00 0.00 0.00; O 0.61 -0.27 1.00; O -0.03 0.36 -1.19; In 1.89 -0.95 -0.55; In 1.08 1.82 1.00; Ga -0.81 -1.07 -1.98; O 0.32 -2.43 -1.26; Zn 0.32 -1.76 2.30; O 2.86 0.93 -0.08; O -1.38 -2.34 1.66; O -2.35 -1.85 -1.34; O -0.73 2.51 1.99; Zn 1.00 0.96 -3.00; Zn -1.37 -3.05 -0.11; O 2.14 -0.70 -2.66", "imaginary_wavenumber_cm⁻¹": 1022}, "end": {"hydrogen_is": "a hydroxyl", "hydrogen": [{"nearest_O_Å": 0.978, "next_O_Å": 1.97, "between_those_O_Å": 2.68, "nearest_O's_metals": "Zn at 2.10 Å (4 O), In at 2.19 Å (6 O), In at 2.23 Å (6 O)", "Bader_charge_e": 0.59}]}, "end_over_the_start_eV": {"r²SCAN": 0.24, "HSE06": 0.26, "DD-PBE0": 0.26, "HISS": 0.28, "HSE06, relaxed": 0.26}, "barrier_eV": {"r²SCAN": 0.93, "HSE06": 0.93, "DD-PBE0": 0.95, "HISS": 1.04, "HSE06, relaxed": 0.93}, "barrier's_range_across_methods": {"eV": 0.12, "percent_of_their_mean": 12}, "zero-point_change_eV": -0.11, "rates": {"100 °C": {"prefactor_THz": 170.0, "log10_of_the_rate_per_second": {"r²SCAN": 1.6, "HSE06": 1.7, "DD-PBE0": 1.5, "HISS": 0.1, "HSE06, relaxed": 1.7}, "range_in_decades": 1.6, "H's_rate_over_D's": 4.4}, "250 °C": {"prefactor_THz": 51.0, "log10_of_the_rate_per_second": {"r²SCAN": 4.7, "HSE06": 4.8, "DD-PBE0": 4.6, "HISS": 3.6, "HSE06, relaxed": 4.7}, "range_in_decades": 1.1, "H's_rate_over_D's": 2.7}, "400 °C": {"prefactor_THz": 29.0, "log10_of_the_rate_per_second": {"r²SCAN": 6.5, "HSE06": 6.5, "DD-PBE0": 6.4, "HISS": 5.6, "HSE06, relaxed": 6.5}, "range_in_decades": 0.9, "H's_rate_over_D's": 2.2}}}], "notes": ["It also shifts to and from a neighbouring place, over less than 0.2 eV and with too low a barrier back to count as a hop."]}, {"charge": "−1", "start": {"hydrogen_is": "H on metal", "hydrogen": [{"nearest_O_Å": 2.69, "its_metals": "Zn at 1.65 Å (4 O), In at 1.88 Å (5 O)", "Bader_charge_e": -0.46}]}, "search": "22 relaxations at neighbouring places, 16 NEBs and 19 saddles", "hops": [{"hop": "from H on metal to a hydroxyl", "saddles_on_the_way": 1, "H_moves_Å": [1.9], "film's_change": {"furthest_move": "Zn by 0.71 Å", "move_over_0.5_Å": "1 Zn and 1 In", "bonds_broken": "1 In–O and 3 Zn–O", "bonds_made": "1 Zn–O"}, "saddle": {"its_unstable_mode_moves_most": "H", "hydrogen": [{"nearest_O_Å": 1.43, "next_O_Å": 2.64, "between_those_O_Å": 3.0, "nearest_O's_metals": "Ga at 1.88 Å (4 O), Zn at 1.96 Å (4 O), Zn at 2.02 Å (4 O)", "its_metals": "Zn at 1.77 Å (3 O), In at 2.05 Å (4 O)", "Bader_charge_e": -0.06}], "atoms_within_3.5_Å_of_the_moving_H_xyz": "H 0.00 0.00 0.00; O -0.89 -0.56 0.97; Zn 1.60 -0.65 -0.40; In 0.08 1.71 -1.12; Zn -2.49 -0.39 -0.15; Zn -0.02 0.46 2.48; O -2.02 1.30 -1.10; O 1.08 -2.46 0.23; Ga -0.43 -2.36 1.28; O 1.75 -0.26 2.18; O 0.21 3.15 0.60; O -0.33 0.86 -3.12; O 3.22 0.49 -0.28; O 2.04 -1.77 -2.10", "imaginary_wavenumber_cm⁻¹": 1106}, "end": {"hydrogen_is": "a hydroxyl", "hydrogen": [{"nearest_O_Å": 0.991, "next_O_Å": 2.5, "between_those_O_Å": 2.8, "nearest_O's_metals": "Ga at 1.93 Å (4 O), Zn at 2.04 Å (4 O), Zn at 2.18 Å (4 O)", "Bader_charge_e": 0.49}], "trapped_electrons": {"of_the_highest_filled_level": "In with 4 O has 18% (and gains 0.62 e), Zn with 3 O has 16% (and gains 0.43 e)", "closest_of_those_metals": "In–Zn at 2.69 Å, against 3.88 in the perfect film"}}, "end_over_the_start_eV": {"r²SCAN": 0.34, "HSE06": 0.22, "DD-PBE0": 0.24, "HISS": 0.31, "HSE06, relaxed": 0.22}, "barrier_eV": {"r²SCAN": 0.93, "HSE06": 0.92, "DD-PBE0": 0.95, "HISS": 1.04, "HSE06, relaxed": 0.91}, "barrier's_range_across_methods": {"eV": 0.13, "percent_of_their_mean": 13}, "zero-point_change_eV": -0.05, "rates": {"100 °C": {"prefactor_THz": 120.0, "log10_of_the_rate_per_second": {"r²SCAN": 1.5, "HSE06": 1.7, "DD-PBE0": 1.3, "HISS": 0.1, "HSE06, relaxed": 1.7}, "range_in_decades": 1.7, "H's_rate_over_D's": 2.9}, "250 °C": {"prefactor_THz": 56.0, "log10_of_the_rate_per_second": {"r²SCAN": 4.8, "HSE06": 4.9, "DD-PBE0": 4.6, "HISS": 3.7, "HSE06, relaxed": 5.0}, "range_in_decades": 1.2, "H's_rate_over_D's": 2.0}, "400 °C": {"prefactor_THz": 41.0, "log10_of_the_rate_per_second": {"r²SCAN": 6.6, "HSE06": 6.7, "DD-PBE0": 6.5, "HISS": 5.8, "HSE06, relaxed": 6.8}, "range_in_decades": 0.9, "H's_rate_over_D's": 1.7}}, "notes": ["At the end, in r²SCAN, the highest filled level lies over the conduction edge or within 0.3 eV of it, so in a larger cell the band may take its electrons."]}, {"hop": "H moves among the metals", "saddles_on_the_way": 1, "H_moves_Å": [3.25], "film's_change": {"furthest_move": "Zn by 1.27 Å", "move_over_0.5_Å": "2 Zn and 2 O", "bonds_broken": "1 In–O and 3 Zn–O", "bonds_made": "2 Zn–O"}, "saddle": {"its_unstable_mode_moves_most": "H", "hydrogen": [{"nearest_O_Å": 2.333, "its_metals": "Zn at 1.67 Å (3 O), In at 2.18 Å (5 O), Zn at 2.22 Å (3 O)", "Bader_charge_e": -0.44}], "atoms_within_3.5_Å_of_the_moving_H_xyz": "H 0.00 0.00 0.00; Zn 0.26 -0.41 1.60; In 0.03 1.09 -1.89; Zn -1.81 -1.18 -0.52; O 0.45 2.29 -0.08; O -0.32 -2.28 -0.48; O -1.93 0.30 -1.78; Zn 1.68 -2.01 -0.72; O 1.93 -1.40 1.49; O 0.38 1.15 2.80; O 3.05 -0.55 -0.90; O -1.06 -1.19 2.92; Ga 0.73 2.73 2.01", "imaginary_wavenumber_cm⁻¹": 136}, "end": {"hydrogen_is": "H on metal", "hydrogen": [{"nearest_O_Å": 2.433, "its_metals": "Zn at 1.65 Å (3 O), Zn at 1.68 Å (3 O)", "Bader_charge_e": -0.41}]}, "end_over_the_start_eV": {"r²SCAN": 1.09, "HSE06": 1.02, "DD-PBE0": 1.02, "HISS": 0.95, "HSE06, relaxed": 1.01}, "barrier_eV": {"r²SCAN": 1.53, "HSE06": 1.51, "DD-PBE0": 1.52, "HISS": 1.54, "HSE06, relaxed": 1.5}, "barrier's_range_across_methods": {"eV": 0.04, "percent_of_their_mean": 3}, "zero-point_change_eV": -0.01, "rates": {"100 °C": {"prefactor_THz": 23.0, "log10_of_the_rate_per_second": {"r²SCAN": -7.3, "HSE06": -7.0, "DD-PBE0": -7.2, "HISS": -7.5, "HSE06, relaxed": -6.9}, "range_in_decades": 0.5, "H's_rate_over_D's": 1.3}, "250 °C": {"prefactor_THz": 24.0, "log10_of_the_rate_per_second": {"r²SCAN": -1.4, "HSE06": -1.2, "DD-PBE0": -1.3, "HISS": -1.5, "HSE06, relaxed": -1.1}, "range_in_decades": 0.4, "H's_rate_over_D's": 1.2}, "400 °C": {"prefactor_THz": 23.0, "log10_of_the_rate_per_second": {"r²SCAN": 1.9, "HSE06": 2.1, "DD-PBE0": 2.0, "HISS": 1.8, "HSE06, relaxed": 2.1}, "range_in_decades": 0.3, "H's_rate_over_D's": 1.1}}}]}], "note_on_the_runs": "A run of rough relaxations has up to four, with the time of all and the steps of the longest.", "run_times": ["rough r²SCAN relaxations of a search, in our DFT code, 31 runs (169 atoms): 164 to 765 s each on 8 vCPUs (AMD EPYC, Intel Xeon).", "rough r²SCAN bands, with their saddles and descents, in our DFT code, 216 runs (169 atoms): 120 to 3,192 s each on 8 vCPUs (AMD EPYC, Intel Xeon).", "r²SCAN saddle search and single point, in our DFT code, 5 runs (169 atoms): 276 to 348 s each on 8 vCPUs (AMD EPYC).", "single points in HSE06, DD-PBE0, HISS, with the search for lower states, in our DFT code, 10 runs (169 atoms): 37 to 54 s each on one H200.", "HSE06 saddle search and single point, in our DFT code, 5 runs (169 atoms): 29 to 42 s each on one H200.", "r²SCAN relaxation and single point, in our DFT code, 5 runs (169 atoms): 224 to 421 s each on 8 vCPUs (AMD EPYC).", "HSE06 relaxation and single point, in our DFT code, 5 runs (169 atoms): 24 to 37 s each on one H200.", "the whole cell's rough r²SCAN force constants, by finite differences, in our DFT code, 7 runs (169 atoms): 156 to 225 s each on one H200."]}